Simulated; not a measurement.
{"formula": "TlBa2PuF8", "space_group": "I-4m2", "property": "band gap", "method": {"name": "HSE06, without phonons or spin–orbit coupling", "program": "dft", "known_error": "We have no test on such magnets, and in our tests on four magnetic dioxides of actinides HSE06 missed the measured gap by 0.3 eV on average."}, "notes": ["The least direct gap is taken within one spin.", "Whether the gap is direct is judged in the zone of the magnetic cell, which is twice as large as the crystal's primitive cell and folds its bands.", "Spin–orbit coupling, which is left out, may narrow this gap.", "In our tests on 202 insulators with thallium, it took 0.15 eV off the gap in the median, and up to 1.0.", "HSE06 with spin–orbit coupling isn't set up here for magnets.", "The remaining notes are on the crystal's structure and ground state.", "A partly filled 5f shell has several states in r²SCAN, and a calculation can end in one that is up to 0.1 eV per atom above the lowest, with another gap and another ranking of the magnetic orders.", "r²SCAN puts the filled 5f levels of plutonium too high and the empty ones too low, so the real gap may be much wider than r²SCAN's, as it was by 1.5 to 2 eV in our tests of three dioxides.", "r²SCAN can choose the wrong magnetic order, or give one to a crystal that really has none."], "caution": "The crystal's structure or ground state is in some doubt; see the notes after the results.", "values": {"band_gap_eV": 3.62, "gap_type": "between opposite spins", "least_direct_gap_eV": 3.66, "band_gap_with_spin_orbit_eV": null}, "structure": {"cell": {"a": 6.043, "c": 12.329}, "sites": [["Tl", "2a", 0, 0, 0], ["Ba", "2b", 0, 0, 0.5], ["Ba", "2c", 0, 0.5, 0.25], ["Pu", "2d", 0, 0.5, 0.75], ["F", "16j", 0.2236, 0.2594, 0.638]], "relaxed_in": "r²SCAN", "starting_structure": "a calculated one from the Alexandria database"}, "ground_state": {"method": "r²SCAN", "program": "dft", "energy_above_hull_meV_per_atom": 22, "band_gap_eV": 0.92, "magnetic_order": "ferrimagnetic"}, "notes_on_the_results": {"notes": ["The valence top is in the spin of the positive moments, and the conduction bottom in the other.", "The remaining notes are on the crystal's structure and ground state.", "The ground state's moments on plutonium are the spins alone, without the orbital moments that spin–orbit coupling brings. The real moments on plutonium, and their order, may be quite different, or they may vanish.", "Its opposed Pu moments are equal, as in an antiferromagnet, and it counts as ferrimagnetic only because the cell that was calculated lacks the symmetry that relates their sites in the structure that is given.", "In its magnetic order, a distortion shifts atoms by up to 0.03 Å, which is averaged out in the structure that is given."]}, "run_times": {"this_property": ["HSE06 single point with band energies (24 atoms, 24 k-points, bands at 4 k-points, spin-polarised): 27 min on 16 vCPUs (Intel Xeon).", "HSE06 single point with band energies (24 atoms, 24 k-points, bands at 4 k-points, spin-polarised): 8.1 min on 32 vCPUs (Intel Xeon).", "PBEsol+U single point, 2 runs (24 atoms, 9 k-points, spin-polarised): 27 s to 2.1 min each on 4 vCPUs (Intel Xeon).", "PBEsol+U search for the lowest filling of the orbitals (24 atoms, 9 k-points, spin-polarised, light settings): 2.3 min on 4 vCPUs (Intel Xeon).", "Together these used 12 vCPU-hours."]}}